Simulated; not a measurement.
{"formula": "CsMnCl3", "space_group": "Pm-3m", "property": "electronic permittivity and Born charges", "method": {"name": "HSE06 perturbation theory, with the ions held, on the structure from r²SCAN+U+rVV10 (U = 1.7 eV on Mn), in its magnetic order", "program": "dft", "known_error": "In our tests of HSE06 on 15 magnetic insulators, beside four in which it gave no value or didn't finish, the electronic permittivity was typically 6% from the measured one, and no crystal's mean error was much over 10%, except in two compounds of Eu, whose values were 20 and 51% too high."}, "notes": ["The indices and the reflectance, at normal incidence, hold well below the gap and above the vibrations, and the polarisability is by Clausius and Mossotti's relation.", "Tensors have x along a and y in the plane of a and b, and a Born tensor is that of the atom at its site's listed position, with a row for each direction of the field.", "The structure's stability wasn't tested in HSE06.", "The remaining notes are on the crystal's structure and ground state.", "In our tests on five chlorides and bromides, the gap in r²SCAN with a U was up to 1.5 eV too narrow.", "r²SCAN+U+rVV10 can choose the wrong magnetic order, or give one to a crystal that really has none."], "values": {"electronic_permittivity": 3.15, "refractive_index": 1.78, "principal_refractive_indices": [1.775, 1.775, 1.775], "birefringence": 0.0, "reflectance_below_the_gap": 0.078, "electronic_polarisability_Å3_per_formula_unit": 13.2, "electronic_permittivity_tensor": [[3.15, 0, 0], [0, 3.15, 0], [0, 0, 3.15]], "born_charges_e": [{"site": "Cs", "mean": 1.35}, {"site": "Mn", "mean": 2.64}, {"site": "Cl", "mean": -1.33, "tensor": [[-2.17, 0, 0], [0, -0.91, 0], [0, 0, -0.91]]}]}, "measured": ["Measured on CsMnCl3 (I, R-3m): refractive index 1.693 (at 629 nm, in the basal plane).", "Measured on CsMnCl3 (I, R-3m): refractive index 1.7186 (at 643.3 nm, along c).", "Measured on CsMnCl3 (I, R-3m): refractive index 1.7197 (at 629 nm, along c)."], "structure": {"cell": {"a": 5.093}, "sites": [["Cs", "1a", 0, 0, 0], ["Mn", "1b", 0.5, 0.5, 0.5], ["Cl", "3c", 0, 0.5, 0.5]], "relaxed_in": "r²SCAN+U+rVV10 (U = 1.7 eV on Mn)", "starting_structure": "a calculated one from the Materials Cloud three-dimensional crystals database, as copied in the data set Massive Atomic Diversity"}, "ground_state": {"method": "r²SCAN+U+rVV10", "program": "dft", "energy_above_hull_meV_per_atom": 0, "magnetic_order": "antiferromagnetic"}, "run_times": {"this_property": ["HSE06 single point (10 atoms, 2×2×2 k-mesh, spin-polarised): 7 s on 16 vCPUs (Intel Xeon).", "HSE06 DFPT permittivity and Born charges with their ground state (10 atoms, 2×2×2 k-mesh, further k-points of its own for the field's response, spin-polarised): 76 s on 16 vCPUs (Intel Xeon).", "Together these used 22 vCPU-minutes."]}}